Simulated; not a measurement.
{"formula": "BiCuGe2S6", "space_group": "C2/c", "property": "refractive index and optical absorption", "method": {"name": "r²SCAN by independent particles, moved to HSE06's gap, without excitons, local fields, phonons or spin–orbit coupling", "program": "dft", "known_error": "In our tests on 54 crystals with direct gaps over 1.2 eV, it missed the refractive index measured below the gap by 3% on average, while Abbe numbers were about a quarter too high, and absorption near the edge was often only half the measured."}, "notes": ["If p, d or f levels of Bi form a band edge, spin–orbit coupling mixes them, which can brighten a weak or forbidden transition, though not one that parity forbids, and can shrink the spread between polarisations.", "The onsets share the error of HSE06's gap. In our tests on 56 compounds of Tl, Pb or Bi, HSE06 without spin–orbit coupling missed the measured gap by 0.5 eV on average, and was usually too wide.", "Coordinates of k are in the reciprocal axes of the conventional cell.", "The remaining notes are on the crystal's structure and ground state.", "r²SCAN puts Cu's and Ag's filled d levels too high, so such a compound's gap is typically 0.6 to 1.1 eV too narrow, and can close.", "With spin–orbit coupling a gap in r²SCAN is usually too narrow, so it needn't be nearer the real one than the gap without."], "caution": "Some of these results are doubtful; see the notes after them.", "structure": {"cell": {"a": 12.609, "b": 11.704, "c": 6.63, "beta": 109.69}, "sites": [["Bi", "4e", 0, 0.1293, 0.25], ["Cu", "4e", 0, 0.7657, 0.25], ["Ge", "8f", 0.1943, 0.4259, 0.2257], ["S", "8f", 0.1176, 0.0751, 0.6779], ["S", "8f", 0.1312, 0.2587, 0.073], ["S", "8f", 0.1298, 0.4259, 0.5034]], "relaxed_in": "r²SCAN", "starting_structure": "a calculated one from the Alexandria database"}, "values": {"refractive_index_at_long_wavelengths": 2.85, "electronic_permittivity": 8.12, "refractive_index_at_589_nm": 3.58, "refractive_index_at_589_nm_by_polarisation": {"at 30° from a": 3.43, "at 10° from c": 3.57, "along b": 3.72}, "birefringence_at_long_wavelengths": 0.108, "birefringence_at_589_nm": 0.287, "abbe_number": null, "onset_of_direct_absorption_at_1_per_μm_eV": 2.08, "onset_above_band_gap_eV": 0.37, "onset_of_direct_absorption_at_10_per_μm_eV": 2.23, "direct_absorption_at_589_nm_per_μm": 1.9, "efficiency_of_an_ideal_solar_cell_0.5_μm_thick_by_direct_absorption_percent": 17.4}, "ground_state": {"method": "r²SCAN", "program": "dft", "energy_above_hull_meV_per_atom": 100, "magnetic_order": "none"}, "notes_on_the_results": {"notes": ["Every transition is moved up by 0.64 eV, which makes the least direct gap 1.99 eV, as in HSE06. The band gap in HSE06 is 1.71 eV, and without phonons nothing is absorbed between the two.", "The transition across r²SCAN's least direct gap, at a point near k = (0.15, 0, −0.02), is weak: its Kane energy 2|p|²/m is 0.14 eV, as a mean over polarisations. The first transition at that point whose mean Kane energy is 1 eV or more lies 1.67 eV higher.", "Some polarisation reaches 1 per μm at 2.02 eV, and at 2.16 eV all of them do, a spread of 0.14 eV. The first polarisation lies along b and the last at 24° from a, 90° apart.", "Up to 9 eV, the mean ε₂, smoothed by 0.1 eV, has a peak of 10 at 4.9 eV.", "Light of 589 nm lies above the direct gap, so the index there is the real part of a complex one, which we haven't tested and which can change fast with the wavelength. The mean index rises by 0.1352 from 656 to 486 nm, for an Abbe number of 19.1, which doesn't count, since the crystal absorbs at or near those wavelengths.", "Sunlight (AM1.5G) offers 22.1 mA/cm² above the band gap of 1.71 eV, of which a film 500 nm thick on a mirror, with no reflection at its front, absorbs 13.5 by direct transitions. With only the radiative loss of a perfect absorber with that gap, a film's efficiency would be 17.4%.", "Spin–orbit coupling, which is left out, narrows the least direct gap by 0.46 eV, and may move the onsets by as much. The absorption at 589 nm could then be much stronger. A solar cell's efficiency could be far from this one."]}, "run_times": {"this_property": ["HSE06 single point with band energies (20 atoms, 36 k-points, bands at 7 k-points): 34 s on 32 vCPUs (AMD EPYC).", "r²SCAN single point with independent-particle optics (20 atoms, 40 k-points, 20-point k-mesh for the optics, 184 bands, k·p interpolation between the k-points): 2.7 min on 4 vCPUs (Intel Xeon).", "r²SCAN single point with independent-particle optics (20 atoms, 40 k-points, 1 k-point for the optics, 30 empty bands): 44 s on 4 vCPUs (Intel Xeon).", "Together these used 32 vCPU-minutes."]}}